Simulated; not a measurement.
{"property": "adsorption energy", "adsorbate": "MoF6", "adsorbate_name": "molybdenum hexafluoride", "adsorbate_formula": "F6Mo", "surface": "bare monoclinic WO₃(001)", "series": ["Adsorption of compounds of Mo on bare monoclinic WO₃(001), changing the ligands", "Adsorption of MoF6 on bare oxides, changing the oxide"], "definition": "The energy of the slab with one adsorbate, less those of the relaxed clean slab and the free adsorbate, so that a negative one means binding. It has no zero-point, thermal or spin–orbit term.", "method": "Plane-wave PAW DFT, with a dipole correction and Gaussian smearing of 0.01 eV, extrapolated to none. r²SCAN+rVV10 relaxed the slabs at a cutoff of 570 eV with a shifted 2×2 mesh. rev-vdW-DF2, RPBE-D3, HSE06-D3 and ωB97M-V are self-consistent single points on those structures, at 510 eV (570 for ωB97M-V). D3 is the dftd3 library's, with zero damping for RPBE and Becke–Johnson damping for HSE06. The free adsorbate is in a box, at Γ. The DFT code's cutoffs are the middle of a smooth edge, and its single points have its search for lower electronic states. The slab's runs have no spin, and that with the adsorbate was tested for a magnetic state.", "slab": "The slab was cut from the bulk crystal, with 4 layers of octahedra, of which the lowest 2 are held. Half of the outer W keep their upright O. Its back is bare and relaxed. Its cell has 96 O and 32 W, and one adsorbate on one side, which is 0.92 per nm².", "search": "The learned potential PET-MAD with D3 and another learned potential proposed poses from 240 starts and 48 further moves. DFT took a few steps in 10 trials, and went on to relax 5. The search was for the whole molecule, and didn't look for its reactions, whose products may lie much lower. Starts were put in contact, so a barrier may lie between the gas and a structure here.", "known_errors": "Against 25 measured energies of small molecules on bare MgO, TiO₂ and ZnO, r²SCAN+rVV10 passed our check. It missed them by 0.12 eV on average (20% of their mean), always binding too strongly, and changes between like cases by 0.08 eV (23%). The other methods' errors in the energies were 9% in rev-vdW-DF2, 17% in RPBE-D3, 24% in HSE06-D3 and 19% in ωB97M-V. None of those adsorbates had F or Mo, so this case counts as unchecked. In 76 adsorptions of molecules on silicon and, less often, its oxide and nitride, mostly weak ones, the mean differences from our values corrected to CCSD(T) were 8% (0.05 eV) for r²SCAN+rVV10, 10% for rev-vdW-DF2, 12% for ωB97M-V, 15% for RPBE-D3 and 17% for HSE06-D3. In 70 random cases, two searches that were at least as thorough as this one differed by over 0.05 eV in five (by up to 1.2 eV, or about 50%), and in a sixth only one of them found a minimum with the molecule whole. So a lower structure is missed in a few per cent or more. In 25 cases, 1.3 to 2 times the area moved the energy by 0.02 eV on average (1%), and 0.19 at most. In 27 cases on nine crystalline faces, a slab half as thick again moved it by 0.01 eV on average (1%) and 0.08 at most, but on rutile TiO₂(110) the thickness moved it by up to 0.3 eV (12%).", "notes": ["The crystal's relaxed lattice is up to 2.5% from the measured one (Acta Cryst. B 25, 1420), and the slab's W planes lie 3 to 4% further apart than in that relaxed crystal."], "adsorption_energy_eV": {"r²SCAN+rVV10": -0.7, "rev-vdW-DF2": -0.46, "RPBE-D3": -0.51, "HSE06-D3": -0.68, "ωB97M-V": -0.65}, "agreement": "The 5 functionals agree on the sign. They span 0.24 eV, or 34% of r²SCAN+rVV10's value.", "log10_of_the_desorption_rate_per_s": {"about": "Only an estimate, which takes the binding energy for the barrier. Its prefactor of 1e16 per second is assumed, and could be off by two or three powers of ten. Each 0.1 eV of error in the energy is about another, and r²SCAN+rVV10 mostly binds too strongly, so the true rate is probably higher, and may lie outside the range. A reaction may come first.", "150 °C": {"r²SCAN+rVV10": 8, "range_over_the_functionals": [8, 11]}, "300 °C": {"r²SCAN+rVV10": 10, "range_over_the_functionals": [10, 12]}}, "in_r²SCAN+rVV10": {"geometry": {"about": "A bond here is a distance within 0.4 Å of the sum of two covalent radii, or 0.3 Å with H.", "binding": "1 of its F is bonded to 1 W of the surface.", "bonds_to_the_surface": {"adsorbate F (which had bonds to 1 Mo) to surface W (which had bonds to 5 O)": {"ang": [2.4], "bond_index_ICOBI": [0.11]}}, "height_of_its_lowest_F_over_the_outermost_O_ang": -0.04, "its_most_changed_bonds_free_and_adsorbed_ang": {"Mo–F": [[1.829, 1.89], [1.829, 1.813], [1.829, 1.819], [1.829, 1.82]]}, "largest_move_in_the_slab_but_for_H_ang": {"O": 0.13}, "shortest_distance_to_its_periodic_images_ang": 6.86}, "parts_of_the_energy_eV": {"straining_the_slab": 0.06, "straining_the_adsorbate": 0.07, "joining_the_two_in_those_shapes": -0.83}, "rVV10's_term_within_the_whole_eV": -0.35, "bader_charges_e": {"net_on_the_adsorbate's_atoms": 0.0, "at_its_closest_bonds_before_and_after": {"adsorbate F (which had bonds to 1 Mo)": [-0.54, -0.64], "surface W (which had bonds to 5 O)": [3.13, 3.16]}}, "dipole_of_the_free_adsorbate_debye": 0.0, "shift_of_the_vacuum_level_on_adsorption_eV": -0.57, "other_relaxed_structures": [{"binding": "Its Mo is bonded to 1 O of the surface; 1 of its F is bonded to 1 W of the surface.", "closest_bonds": ["adsorbate Mo (which had bonds to 6 F) to surface O (which had bonds to 1 W), 2.17 Å", "adsorbate F (which had bonds to 1 Mo) to surface W (which had bonds to 5 O), 2.22 Å"], "energy_from_the_same_zero_eV": -0.65}], "structure": {"about": "In Å, from the slab's nearest atom, with z along the outward normal.", "cell_ang": [[10.416, 0.0, 0.0], [-0.042, 10.416, 0.0], [0.0, 0.0, 37.0]], "adsorbate": ["Mo -0.26 0.20 4.06", "F 0.49 -0.06 2.35", "F -1.01 0.48 5.69", "F -1.91 -0.01 3.29", "F -0.29 1.98 3.68", "F -0.18 -1.60 4.31", "F 1.42 0.36 4.73"], "nearest_atoms_of_the_slab": ["W 0.00 0.00 0.00", "O 1.18 -1.47 0.13", "O -1.35 -1.20 0.67", "O 1.44 1.15 0.08", "O -1.13 1.38 0.61", "O -2.90 2.54 2.40", "O 2.59 2.17 2.38", "O 2.28 -2.62 2.37", "O -2.53 -2.96 2.41", "W 2.62 -2.59 0.72", "O -4.03 -1.47 0.63", "W -2.60 2.61 0.73", "W -2.51 -2.67 0.74", "W 2.67 2.53 0.72", "O -3.74 1.10 0.20", "O 1.15 3.74 0.62", "O -1.41 4.06 0.67", "O 3.82 -1.15 0.66"]}}, "orbital_levels_from_the_vacuum_eV": {"about": "A thin slab's edges differ from a thick crystal's, and may be those of either face. An empty level within 1.2 eV of the vacuum is left out.", "r²SCAN+rVV10": {"clean_slab_over_the_whole_zone": {"highest_filled": -8.24, "lowest_empty": -6.9}, "free_adsorbate": {"highest_filled": -11.13, "lowest_empty": -6.26}, "clean_slab_on_the_mesh": {"highest_filled": -8.37, "lowest_empty": -6.31}, "with_the_adsorbate_on_the_mesh": {"highest_filled": -7.81, "lowest_empty": -6.64, "shares_of_those_on_the_adsorbate": [0.0, 0.99]}}, "HSE06": {"clean_slab_over_the_whole_zone": {"highest_filled": -8.99, "lowest_empty": -6.78}, "free_adsorbate": {"highest_filled": -12.32, "lowest_empty": -6.09}, "clean_slab_on_the_mesh": {"highest_filled": -9.12, "lowest_empty": -6.17}, "with_the_adsorbate_on_the_mesh": {"highest_filled": -8.54, "lowest_empty": -6.45, "shares_of_those_on_the_adsorbate": [0.0, 0.99]}}}, "runs_below": "They are those on the slab with its adsorbate, and any that ran out of memory. The references' had like inputs, and are left out with their warnings. The first steps were stopped after six on purpose, which the DFT code can call a failure.", "run_times": ["relaxations with a learned potential, and not DFT (135 atoms): 46 s on one shared H100.", "search for poses with the learned potential PET-MAD-S 1.6.0 and D3 (135 atoms): 1,962 s on 16 vCPUs (AMD EPYC).", "r²SCAN+rVV10 first steps from several poses in the DFT code, 3 runs (135 atoms): 592 to 1,150 s each on 8 vCPUs (AMD EPYC, Intel Xeon).", "r²SCAN+rVV10 relaxation, 5 runs (135 atoms): 162 to 1,136 s each on 8 vCPUs (AMD EPYC, Intel Xeon).", "r²SCAN+rVV10 single point, 2 runs (135 atoms): 268 to 959 s each on 16 vCPUs (AMD EPYC, Intel Xeon).", "rev-vdW-DF2 and RPBE single points (135 atoms): 97 s on 8 vCPUs (AMD EPYC).", "HSE06 single point (135 atoms): 933 s on 16 vCPUs (AMD EPYC).", "run in the DFT code that needed more memory: 4,452 s on 16 vCPUs (Intel Xeon).", "ωB97M-V single point (135 atoms): 5,527 s on 32 vCPUs (Intel Xeon)."]}